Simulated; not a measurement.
{"formula": "Ni2PtBi6", "space_group": "P-31m", "property": "plasma frequency and Fermi velocity", "method": {"name": "r²SCAN+rVV10", "program": "The DFT code and BoltzTraP2 26.3.1", "known_error": "In our tests on 28 metals, its plasma frequencies missed the measured ones by 13% in the median and were mostly too high, most of all in the magnets Fe and FeSn, at 1.7 and 2.6 times the measured."}, "notes": ["BoltzTraP2 interpolated the bands from 2326 irreducible k-points. The sums over the Fermi surface are at 300 K, without spin–orbit coupling. The plasma frequency is Drude's, unscreened. All electrons are taken to have one mean free path λ, which isn't calculated. Correlations that make electrons heavier are left out."], "values": {"plasma_frequency_eV": 3.94, "rms_fermi_velocity_1e5_m_per_s": 5.68, "resistivity_times_mean_free_path_1e-16_ohm_m2": 19.3, "lowest_plasma_frequency_eV": 3.63, "highest_plasma_frequency_eV": 4.52, "resistivity_times_mean_free_path_along_best_axis_1e-16_ohm_m2": 15.4, "resistivity_times_mean_free_path_along_worst_axis_1e-16_ohm_m2": 22.0}, "structure": {"cell": {"a": 6.879, "c": 5.401}, "sites": [["Ni", "2c", "1/3", "2/3", 0], ["Pt", "1b", 0, 0, 0.5], ["Bi", "6k", 0.357, 0, 0.2583]], "relaxed_in": "r²SCAN+rVV10", "starting_structure": "a calculated one from the Alexandria database"}, "ground_state": {"method": "r²SCAN+rVV10", "program": "dft", "energy_above_hull_meV_per_atom": 25, "magnetic_order": "none"}, "notes_on_the_results": {"notes": ["The plasma frequency is 3.63 eV in the ab plane and 4.52 along c, with a root mean square of 3.94. On their own k-mesh, these sums have 0.45 states per eV and atom at the Fermi level.", "The resistivity times λ is 22.0 × 10⁻¹⁶ Ω m² in the ab plane and 15.4 along c, with a harmonic mean of 19.3."]}, "run_times": {"this_property": ["r²SCAN+rVV10 single point with band energies, 10 runs (9 atoms, 288 k-points): from 11 s (bands at 56 k-points) to 32 s (bands at 1,163 k-points) on 16 vCPUs (AMD EPYC), summing to 3.4 min.", "BoltzTraP2, band interpolation and Boltzmann transport, 5 runs (9 atoms, 6 bands): from 5 s (56 irreducible k-points) to 26 s (2,326 irreducible k-points) on 4 vCPUs (AMD EPYC), summing to 52 s.", "Together these used 57 vCPU-minutes."]}}